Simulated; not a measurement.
{"formula": "YBiO3", "space_group": "R3c", "property": "point defect", "of": {"defect": "Bi on Y's site"}, "method": {"name": "r²SCAN supercell at one k-point, searched from several starting structures in PBEsol, relaxed in VASP, given its energies by single points in our DFT code, corrected for its size, and set against HSE06's band edges", "program": "VASP 6.6.1 for the supercells' structures, with our DFT code for their energies, our DFT code for the band edges and the permittivity, and pydefect 0.10.1 for the correction", "known_error": "This sort of defect wasn't checked systematically, but donors' levels deeper than 0.1 eV were 0.4 eV from measured ones on average, and anion vacancies' 0.6 eV; formation energies were 0.5 eV off for Schottky and Frenkel pairs, nearly all in halides, and a like calculation of neutral oxygen vacancies was 0.8 eV off. All those tests but the oxygen vacancies' had VASP's energies for the supercells, and not our DFT code's. The cells weren't relaxed again in our DFT code, which would usually change the energies only slightly. A capture's relaxation and emission peak are more sensitive to that."}, "notes": ["Charges from +2 to 0 were calculated, in a supercell of 60 atoms whose images lie 10.5 Å apart. There, at one mean-value k-point, away from Γ, VASP relaxed eleven defect structures with PBEsol, and then, with r²SCAN, the best at each charge that the defect held. A relaxation stops, often at its first step in the second functional, once it is predicted to gain under 4 meV more in the first or 8 meV in the second, and that gain is counted. One that runs out of steps may have up to 50 meV left. The size correction (after Kumagai and Oba) uses a static permittivity of 21 to 26 by axis.", "Only the nearest neighbours are listed, so longer bonds may be left out. In such a compound of Bi, HSE06's gap may be too wide as well as too narrow, and the levels' depths err with it. The edges' error also passes into the formation energies of charged states, and of those with a shallow or localised carrier.", "The remaining notes are on the crystal's structure and ground state.", "With spin–orbit coupling a gap in r²SCAN is usually too narrow, so it needn't be nearer the real one than the gap without."], "caution": "Some of these results are doubtful; see the notes after them.", "values": {"host_band_gap_eV": 4.3, "stable_charges": [2, 0], "further_charges_may_be_stable": true, "transition_levels": [{"charges": "+2/0", "above_valence_band_eV": 1.44, "below_conduction_band_eV": 2.86}], "formation_energy_with_fermi_level_at_valence_band_top_eV": {"+2": -2.54, "+1": -0.87, "0": 0.35}, "formation_energy_with_fermi_level_in_mid_gap_eV": 0.35, "growth_for_these_energies": {"favours_the_defect": "most", "chemical_potentials_from_elements_at_0_K_eV": {"Bi": -1.66, "Y": -8.03}, "in_equilibrium_with": ["the phases into which the crystal would decompose, in its place", "solid Y₂O₃ from the Materials Project", "solid Y₃Bi₅O₁₂ (structure by analogy)"]}, "capture_of_a_carrier": {"charge_before": 2, "captures": "electron", "zero_phonon_line_eV": 2.64, "relaxation_energy_eV": 1.23, "mean_phonon_energy_meV": 66, "huang_rhys_factor": 18.8, "classical_barrier_to_nonradiative_capture_eV": 0.4, "emission_peak_if_radiative_eV": 1.41, "emission_width_at_300_K_eV": 0.73}}, "structure": {"cell": {"a": 6.055, "c": 15.025}, "sites": [["Y", "6a", 0, 0, 0], ["Bi", "6a", 0, 0, 0.2119], ["O", "18b", 0.0464, 0.2907, 0.1118]], "relaxed_in": "r²SCAN", "starting_structure": "a calculated one from the Materials Project"}, "ground_state": {"method": "r²SCAN", "program": "our DFT code", "energy_above_hull_meV_per_atom": 65, "magnetic_order": "none"}, "notes_on_the_results": {"notes": ["Aligned by the mean electrostatic potential, HSE06's valence-band top lies 0.55 eV below r²SCAN's, and its conduction-band bottom 0.18 eV above r²SCAN's, whose gap is 3.57 eV with the supercell's settings. These values leave out spin–orbit coupling, which narrows the ground state's gap by 0.46 eV. Unless it is said below, a deep level stays put while those edges move, so its depth changes by that edge's shift.", "The formation energies and levels are from single points in our DFT code with r²SCAN, at the same k-point, on the structures that VASP relaxed: the perfect cell's and the defect's at charges of +2, +1 and 0. The elements' energies are our DFT code's too, as the chemical potentials are. The structures, the spins, the orbitals that decide which states count and the relaxation that follows a capture are VASP's. So are r²SCAN's own gap and band edges above, and the energy by which the perfect crystal traps a carrier, which therefore compares only roughly with the energies here.", "The level (+2/0) takes more than one electron at once (negative U), and there the charge +1 lies 0.22 eV higher.", "At a charge of +2, it has 6 O at 2.11 to 2.18 Å, where Y had 6 O at 2.22 to 2.35 Å. At a charge of 0, it has 6 O at 2.34 to 2.38 Å, where Y had 6 O at 2.22 to 2.35 Å.", "These energies put the crystal 65 meV per atom above its competing phases of other formulas, so it is taken as level with them, which narrows the chemical potentials' range or fixes them.", "At a charge of +2 the defect can capture an electron from the conduction-band bottom, which frees 2.64 eV. The atoms then move, by 3.0 amu^½ Å in mass-weighted distance, and give 1.23 eV to phonons, so the emission peaks at 1.41 eV. Of that relaxation, 0.27 eV is the correction for the cell's size, mostly for the ions' polarisation beyond it. The motion and its forces are only those within the cell. By the forces that set off that motion, the phonons' mean energy is 66 meV, and so the Huang–Rhys factor is 19. That makes the band 0.67 eV wide at half its height in the cold, and 0.73 eV at 300 K. The two states' parabolas cross 0.40 eV up, which is the classical barrier to capture without light. Any error in HSE06's gap passes into these energies. This capture is at the level (+2/+1), 1.66 eV above the valence-band top and 2.64 eV below the conduction-band bottom. That isn't among the levels above, since the state at a charge of +1 misses being stable by 0.22 eV where it comes nearest. In that state, with one unpaired electron and 67% of the atoms' spin on three O and one Bi, it has 6 O at 2.25 to 2.29 Å, where Y had 6 O at 2.22 to 2.35 Å. Stiff modes rule the phonons' mean energy, so the Huang–Rhys factor is a lower bound. The electron is taken from its band's edge, though by this method it first traps itself in this crystal, by 0.79 eV, which would lower the zero-phonon line by as much. In our tests in GaN, this method's emission peaks were 0.15 to 0.9 eV too low.", "No run was made at a negative charge, since the search stops where PBEsol shows no level of the defect's own for more electrons, so such a state isn't ruled out.", "O₂ is taken as no richer than at 1000 K and 1 bar, and all else is at 0 K. With the Fermi level less than 1.27 eV above the valence-band top its energy is below zero, so it would form until it had pushed the Fermi level back. No growth is in equilibrium with so unstable a crystal. Its own atoms' chemical potentials are on average 0.07 eV higher than those that are used, and one element's may be many times that, which would shift the formation energies, but not the levels.", "The remaining notes are on the crystal's structure and ground state.", "Another structure of this formula, one built by analogy in space group C2/c, lies 14 meV per atom below the crystal.", "Without spin–orbit coupling, a wide gap in r²SCAN of an oxide of Bi is typically within about 10% of the measured edge of absorption."]}, "run_times": {"this_property": ["Our DFT code, r²SCAN single point, 5 runs: from 9 s (10 atoms, 4×4×4 k-mesh) to 39 s (60 atoms, 1 k-point, spin-polarised, charged cell) on 4 vCPUs (Intel Xeon), summing to 1.8 min.", "Our DFT code, HSE06 single point with band energies (10 atoms, 3×3×3 k-mesh, bands at 4 k-points): 24 s on 16 vCPUs (AMD EPYC).", "Our DFT code, r²SCAN single point with band energies (10 atoms, 5×5×5 k-mesh, bands at 4 k-points): 8 s on 4 vCPUs (AMD EPYC).", "Our DFT code, r²SCAN DFPT Γ-point phonons, permittivity and Born charges with their ground state (10 atoms, 4×4×4 k-mesh, further k-points of its own for the field's response): 20 s on 16 vCPUs (AMD EPYC).", "pydefect, finite-size charge corrections, 10 runs: 3 to 4 s each on 4 vCPUs (AMD EPYC), summing to 31 s.", "Its runs, timed or not, include those on the perfect crystal, and any on an element, but not those behind its hull of competing phases."]}}